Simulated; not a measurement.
{"formula": "C18H18N4NiO6", "space_group": "P-1", "property": "Bader charges", "method": {"name": "r²SCAN+rVV10, with Bader's analysis of the density", "program": "our DFT code", "known_error": "In our tests on over 100 crystals, our DFT code's and VASP's mean charges of an element differed by 0.01 e in the median, and by about 0.3 e at most, in perchlorates, where our DFT code's match a calculation with all the electrons."}, "notes": ["Sites are numbered by element in the order of the structure's list, and are given only where an element's atoms differ by 0.05 e or more.", "A Bader charge is not an oxidation state: in a salt it's usually smaller, and in an alloy it also counts how the atoms share the space.", "Our own script averages the atoms' charges, and gives any maximum of the density on a bond between two like atoms of a non-metal or metalloid to those atoms.", "The remaining notes are on the crystal's structure and ground state.", "Without a U, the gap in r²SCAN+rVV10 of a compound with moments on an open d shell can be several times too narrow.", "r²SCAN+rVV10 can choose the wrong magnetic order, or give one to a crystal that really has none."], "caution": "The crystal's structure or ground state is in some doubt; see the notes after the results.", "values": {"mean_charges_e": {"N": -1.33, "H": 0.25, "Ni": 1.34, "C": 0.39, "O": -1.25}, "charges_of_unlike_sites_e": {"N1": -1.29, "N2": -1.36, "H1": 0.07, "H2": 0.08, "H3": 0.14, "H4": 0.63, "H5": 0.62, "H6": 0.04, "H7": 0.53, "H8": 0.08, "H9": 0.09, "C1": -0.03, "C2": 0.41, "C3": -0.05, "C4": 1.13, "C5": 0.38, "C6": -0.03, "C7": 0.01, "C8": 1.7, "C9": -0.05, "O1": -1.23, "O2": -1.24, "O3": -1.29}, "mean_basin_volumes_Å3": {"N": 13.1, "H": 4.9, "Ni": 8.8, "C": 10.1, "O": 15.5}}, "structure": {"cell": {"a": 6.868, "b": 8.457, "c": 8.707, "alpha": 99.91, "beta": 113.73, "gamma": 102.8}, "sites": [["N", "2i", 0.1334, 0.9864, 0.2519], ["N", "2i", 0.2656, 0.0645, 0.5415], ["H", "2i", 0.073, 0.6462, 0.0803], ["H", "2i", 0.1658, 0.4438, 0.2519], ["H", "2i", 0.1799, 0.2352, 0.3903], ["H", "2i", 0.2805, 0.9808, 0.909], ["H", "2i", 0.3188, 0.8468, 0.0108], ["H", "2i", 0.3172, 0.5332, 0.575], ["H", "2i", 0.316, 0.1362, 0.6664], ["H", "2i", 0.3782, 0.8254, 0.7348], ["H", "2i", 0.4148, 0.5433, 0.1349], ["Ni", "1a", 0, 0, 0], ["C", "2i", 0.138, 0.6844, 0.2215], ["C", "2i", 0.1703, 0.8488, 0.3116], ["C", "2i", 0.1902, 0.5725, 0.3191], ["C", "2i", 0.1917, 0.1106, 0.3928], ["C", "2i", 0.2544, 0.8971, 0.4952], ["C", "2i", 0.2755, 0.6231, 0.5022], ["C", "2i", 0.31, 0.7864, 0.5937], ["C", "2i", 0.3517, 0.279, 1.0026], ["C", "2i", 0.445, 0.4649, 0.04], ["O", "2i", 0.2004, 0.8805, 0.9299], ["O", "2i", 0.2338, 0.2324, 0.0764], ["O", "2i", 0.3928, 0.1788, 0.9015]], "relaxed_in": "r²SCAN+rVV10", "starting_structure": "a measured one from the Crystallography Open Database"}, "ground_state": {"method": "r²SCAN+rVV10", "program": "our DFT code", "energy_above_hull_meV_per_atom": 156, "magnetic_order": "ferromagnetic", "kind_of_order_is_decided_in_this_method": false}, "notes_on_the_results": {"notes": ["The remaining notes are on the crystal's structure and ground state.", "The magnetic order is undecided, since the lowest states are too close to rank with confidence.", "The gap depends on the order: in r²SCAN+rVV10 and on the same k-points, another state, with opposed spins and no net moment, has a gap that is 0.09 eV wider."]}, "run_times": {"this_property": ["Our DFT code, r²SCAN+rVV10 single point with Bader charges (47 atoms, 96 k-points, spin-polarised): 1.9 min on 16 vCPUs (AMD EPYC)."]}}